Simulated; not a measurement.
{"formula": "C17H15N5O2", "space_group": "P1", "property": "band gap", "method": {"name": "HSE06, without phonons or spin–orbit coupling, but for the values that name the coupling", "program": "dft", "known_error": ""}, "notes": ["HSE06's band edges were sought on its k-mesh, at points where the ground state's bands lie at or near their edges, and where its own levels pointed to a narrower gap. So a place that symmetry doesn't fix is usually taken from those bands, and is only rough.", "Coordinates of k are in the reciprocal axes of the conventional cell."], "structure": {"cell": {"a": 4.699, "b": 5.71, "c": 13.412, "alpha": 79.76, "beta": 87.48, "gamma": 90.14}, "sites": [["C", "1a", 0, 0, 0], ["C", "1a", 0.0062, 0.6913, 0.525], ["C", "1a", 0.1989, 0.5376, 0.3489], ["C", "1a", 0.2107, 0.8233, 0.4604], ["C", "1a", 0.228, 0.8769, 0.0563], ["C", "1a", 0.2917, 0.9637, 0.1465], ["C", "1a", 0.3065, 0.7491, 0.3715], ["C", "1a", 0.3373, 0.1264, 0.6933], ["C", "1a", 0.3817, 0.2713, 0.7643], ["C", "1a", 0.4885, 0.9153, 0.6989], ["C", "1a", 0.5253, 0.8952, 0.3021], ["C", "1a", 0.5743, 0.2105, 0.8403], ["C", "1a", 0.6816, 0.8522, 0.7738], ["C", "1a", 0.7269, -0.0008, 0.845], ["C", "1a", 0.8925, 0.4842, 0.5009], ["C", "1a", 0.9441, 0.2385, 0.1177], ["C", "1a", 0.9908, 0.4074, 0.4128], ["H", "1a", 0.0484, 0.7738, 0.9062], ["H", "1a", 0.1833, 0.1754, 0.6356], ["H", "1a", 0.2764, 0.4747, 0.281], ["H", "1a", 0.295, 0.9871, 0.4786], ["H", "1a", 0.2619, 0.4341, 0.7625], ["H", "1a", 0.4541, 0.7976, 0.6454], ["H", "1a", 0.5028, 0.084, 0.3048], ["H", "1a", 0.5996, 0.3222, 0.8964], ["H", "1a", 0.6496, 0.5099, 0.1091], ["H", "1a", 0.7415, 0.8403, 0.3213], ["H", "1a", 0.7291, 0.3837, 0.5505], ["H", "1a", 0.7961, 0.6859, 0.7793], ["H", "1a", 0.8682, 0.4667, 0.2138], ["H", "1a", 0.9071, 0.2446, 0.3936], ["H", "1a", 0.9334, 0.7526, 0.5937], ["O", "1a", 0.3129, 0.5972, 0.9601], ["O", "1a", 0.5038, 0.8562, 0.1995], ["N", "1a", 0.1519, 0.135, 0.1786], ["N", "1a", 0.3715, 0.6848, 0.0371], ["N", "1a", 0.8036, 0.4137, 0.1507], ["N", "1a", 0.8656, 0.1802, 0.0306], ["N", "1a", 0.928, 0.9193, 0.9163]], "relaxed_in": "r²SCAN+rVV10", "starting_structure": "a measured one from the Crystallography Open Database"}, "values": {"band_gap_eV": 2.83, "gap_type": "indirect", "valence_top_at": "zone-boundary point k = (0.5, 0.5, 0.5)", "conduction_bottom_at": "zone-boundary point k = (0, 0.5, 0)", "least_direct_gap_eV": 2.89, "least_direct_gap_at": "near k = (0.5, 0.25, 0.5)", "band_gap_with_spin_orbit_eV": 2.84}, "ground_state": {"method": "r²SCAN+rVV10", "program": "dft", "energy_above_hull_meV_per_atom": 250, "band_gap_eV": 1.89, "magnetic_order": "none"}, "notes_on_the_results": {"notes": ["The gap with spin–orbit coupling is HSE06's, plus the 0.01 eV that the coupling adds to the gap in r²SCAN on this structure."]}, "run_times": {"this_property": ["HSE06 single point with band energies (39 atoms, 32 k-points, bands at 6 k-points): 45 s on 16 vCPUs (AMD EPYC).", "r²SCAN single point, 2 runs (39 atoms): 12 s (32 k-points) and 19 s (128 k-points) on 16 vCPUs (AMD EPYC).", "r²SCAN single point with band energies, 2 runs (39 atoms, 32 k-points): 17 s (bands at 61 k-points) and 27 s (bands at 139 k-points) on 16 vCPUs (AMD EPYC).", "r²SCAN+SOC single point with band energies (39 atoms, 32 k-points, with a search for the band edges over many further k-points): 82 s on 16 vCPUs (AMD EPYC).", "Together these used 54 vCPU-minutes.", "Of these, the runs added for a study of the band edges with spin–orbit coupling (methods run: r²SCAN, r²SCAN+SOC) used 42 vCPU-minutes.", "A calculation may also rest on runs that weren't added for it."]}}